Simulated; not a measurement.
{"subject": "A step of wet etching: the Si–O bond of Si(OH)₃–OSO₂OH, attacked in water by H₃PO₄, with 3 further water molecules", "context": "The cluster is a free molecule that stands for one site of SiO₂ in sulfuric acid, with no lattice to hold it. The etchant is met in hot phosphoric acid. Clusters and etchants are crossed systematically, so this needn't be a workable etch, and one step's rate isn't a film's etch rate.", "cluster_smiles": "O=S(=O)(O)[O:2][Si:1](O)(O)O", "etchant_smiles": "[OH:3]P(O)(O)=O", "numbered_atoms": "1 is the centre, 2 leaves it, and 3 or an atom like it attacks. Protons on N, O, S and halogens are free to move, so the names are of the starting forms.", "total_charge": 0, "method": {"search": "A learned potential (OrbMol-v2), with a correction for the solvent that we fitted to DFT, searched at random for the complexes, intermediates and saddles, with protons passing directly or by way of the other molecules. It kept only paths on which the named etchant breaks the named bond, though a water may bind the centre too, and which leave the cluster's other bonds whole. So an attack by another of the molecules, on another bond or on a capping group may be faster. Most of that search ran on a quicker network that we taught to copy the potential, which then refined the lowest. All structures are closed shells, so no path by way of radicals, or of the solid's own electrons and holes, was searched.", "structures_and_vibrations": "B3LYP-D4 in PySCF, in a C-PCM continuum of water with SMD's radii (but at least 2 Å for metals), then converged the lowest candidates, followed each saddle downhill to both its ends by relaxations in short steps, and gave the vibrations, by differences of its forces. Its basis is def2-SVP on H to F, and def2-TZVP on heavier atoms without the main groups' f functions, with diffuse functions on N, chalcogens and halogens. Every structure, vibration and energy here is from DFT or beyond. ", "energies": "Final energies are single points by PySCF, in the def2-TZVPD basis with density fitting, in SMD's continuum of water at 25 °C, with SMD18's radii for Br and I and at least 2 Å for each metal. Elements past Kr have def2's scalar-relativistic core potentials, and there is no other relativity, no spin–orbit coupling and no counterpoise correction. The second continuum is C-PCM, with 1.2 times the van der Waals radii (1.32 Å for H, and at least 2.4 Å for metals) and no surface tensions. The values in a vacuum are on the same structures. There most ions with two or more negative charges don't bind their last electrons, which only the basis holds in. CCSD(T) is a composite estimate of its basis limit in a vacuum, with ωB97M-V's solvation energy added: Hartree–Fock in quadruple zeta, MP2's correlation extrapolated from triple and quadruple zeta (both by PySCF), and Psi4's DLPNO-CCSD(T) less its local MP2 in triple zeta, with its normal cut-offs, but for a tight one on pairs and looser ones on triples. The bases are jun-cc-pV(n+d)Z for H, B to F and Al to Cl, cc-pwCVnZ for the d block, and aug-cc-pwCVnZ less its highest diffuse shell for the heavier p block, with core potentials from Cu on. The d block's outer cores and the heavier p block's d shells are correlated, and other cores are frozen. On 14 small reactions of ours, the local approximation was 0.014 eV (0.6% of their mean size) from canonical CCSD(T) on average, and at most 0.04 eV (3%), and bound every complex a little too weakly.", "charges_and_bond_orders": "Charges, Wiberg's bond orders (both in intrinsic atomic orbitals) and frontier levels are ωB97M-V's in SMD. Atoms are numbered by their lines in that point's own structure, and angles are in degrees.", "free_energies": "A free energy adds to each method's energy the zero-point and thermal terms of a rigid rotor and harmonic oscillator, with Grimme's free-rotor entropy for soft modes, at 1 mol/L. Each state is the lowest arrangement that was found for it, with no symmetry number or entropy of conformers, so values are for one bond. Changes of conformer and of hydrogen bonds, the moves of protons away from an intermediate's centre or within the reactants' and products' complexes, and a metal's uptake of water are all taken to be fast.", "barriers_and_rates": "The barrier is the largest rise in free energy along the path, from the separate reactants, their complex, or any intermediate that is reached before that rise's top. B3LYP-D4, with estimated thermal terms, judges which minima off the path are so reached. But where such a minimum seemed deep enough to raise the barrier, and its way in lay within about 30 kJ/mol of that top, ωB97M-V at 25 °C settles it for all methods. Every method's barrier is along the path that is lowest by ωB97M-V, which needn't be its own lowest. Rates are Eyring's, with no tunnelling or recrossing. The continuum is that of pure water at 25 °C at every temperature, which is a rough stand-in for a hot or concentrated bath, and its own entropy is counted in the energy. Bringing molecules together costs a gas's entropy here, so a barrier from the separate reactants probably grows too fast with temperature, by roughly 15 kJ/mol in 100 K, and these rates give no reliable activation energy."}, "known_errors": "These calculations missed their check against measurements, in every method. On 31 measured rates of molecules in water, ωB97M-V's barriers are 13 kJ/mol (17%) off on average, which is over a hundredfold in rate. It orders 49 of 53 clearly different pairs of molecules' rates rightly, but its differences are about as far off as the measured ones are large. Against 19 etch rates of Si, Ge and their compounds, each taken as one site's barrier, it's 27 kJ/mol (30%) off, and orders only 16 of 21 clear pairs rightly, so it doesn't predict selectivities. Its 22 activation energies are 30 kJ/mol (51%) too low on average. No molecule tested an oxidation, fluoride's attack on Si, or any bond of Si or Ge but Si–O, and nothing tested HfO₂, ZrO₂, a low-k film or any III–V compound but AlN. For Si–O bonds, ωB97M-V's barriers are 13 kJ/mol (19%) too high on average for four methylsiloxanes with H₃O⁺ and OH⁻, but 30 (30%) too low against six etch rates of silica. In our own tests, three new searches in place of the one, with an earlier and less thorough way of following them up, moved 102 barriers by 4 kJ/mol (6%) on average, 13 of them by over 10, and by at most 26. Converging and vibrating the structures again in a triple-zeta basis on every atom moved 21 smaller cases' barriers by 1.2 kJ/mol (1.4%) on average, and by at most 4. The forces leave out the grid's response. Adding it, on a finer grid, moved 34 structures' free energies by 0.3 kJ/mol on average (0.4% of a typical barrier), and by at most 3.", "separate_reactants": {"about": "The zero of every level is the cluster alone at 1 mol/L, and the etchant together with its waters at 1 mol/L, each in the continuum.", "cluster": {"centre": "Si6", "centre's_charge": 1.98, "centre's_neighbours": [{"atoms": "Si6–O5", "group": "O(S), which leaves", "length_ang": 1.697, "bond_order": 0.59, "charge": -0.93, "hydrogen_bonds_accepted": 0}, {"atoms": "Si6–O7", "group": "OH", "length_ang": 1.628, "bond_order": 0.76, "charge": -0.89, "hydrogen_bonds_accepted": 1, "angle_from_the_leaving_atom": 99}, {"atoms": "Si6–O8", "group": "OH", "length_ang": 1.611, "bond_order": 0.8, "charge": -0.9, "hydrogen_bonds_accepted": 0, "angle_from_the_leaving_atom": 112}, {"atoms": "Si6–O9", "group": "OH", "length_ang": 1.609, "bond_order": 0.8, "charge": -0.9, "hydrogen_bonds_accepted": 0, "angle_from_the_leaving_atom": 107}], "highest_filled_eV": -11.837, "lowest_empty_eV": 0.48}, "etchant_with_its_waters": {"molecules": "H₃PO₄ + 3 H₂O", "highest_filled_eV": -11.023, "imaginary_modes_counted_as_real_per_cm": ["14i"]}}, "mechanism": "associative: the centre takes a new group, and the bond breaks afterwards", "lowest_path_found": [{"point": "the reactants' complex", "molecules": "SiH₃SO₇⁻ + H₃PO₄ + H₃O⁺ + 2 H₂O", "free_energy_at_25_C_kJ_per_mol": {"ωB97M-V": -23.5, "PBE0-D3(BJ)": -37.7, "r²SCAN-D4": -37.2, "LC-ωPBE-D3(BJ)": -27.2, "ωB97M-V in C-PCM": -18.4}, "energy_without_thermal_terms_by_ωB97M-V_kJ_per_mol": -97.8, "centre": "Si6", "centre's_charge": 1.96, "centre's_neighbours": [{"atoms": "Si6–O5", "group": "O(S), which leaves", "length_ang": 1.661, "bond_order": 0.66, "charge": -0.95, "hydrogen_bonds_accepted": 0}, {"atoms": "Si6–O7", "group": "OH", "length_ang": 1.614, "bond_order": 0.78, "charge": -0.9, "hydrogen_bonds_accepted": 1, "angle_from_the_leaving_atom": 113}, {"atoms": "Si6–O8", "group": "OH", "length_ang": 1.619, "bond_order": 0.79, "charge": -0.9, "hydrogen_bonds_accepted": 0, "angle_from_the_leaving_atom": 101}, {"atoms": "Si6–O9", "group": "OH", "length_ang": 1.642, "bond_order": 0.72, "charge": -0.87, "hydrogen_bonds_accepted": 1, "angle_from_the_leaving_atom": 110}]}, {"point": "saddle 1", "what": "Between the two ends of its descents, Si6–O10 forms.", "unstable_mode_per_cm": "112i", "that_mode_mostly_changes": ["Si6–O10"], "free_energy_at_25_C_kJ_per_mol": {"ωB97M-V": 13.1, "PBE0-D3(BJ)": 5.3, "r²SCAN-D4": 3.9, "LC-ωPBE-D3(BJ)": 9.7, "ωB97M-V in C-PCM": 12.6}, "energy_without_thermal_terms_by_ωB97M-V_kJ_per_mol": -62.9, "centre": "Si6", "centre's_charge": 1.9, "centre's_neighbours": [{"atoms": "Si6–O5", "group": "O(S), which leaves", "length_ang": 1.694, "bond_order": 0.61, "charge": -0.95, "hydrogen_bonds_accepted": 0}, {"atoms": "Si6–O7", "group": "OH", "length_ang": 1.702, "bond_order": 0.61, "charge": -0.86, "hydrogen_bonds_accepted": 1, "angle_from_the_leaving_atom": 99}, {"atoms": "Si6–O8", "group": "OH", "length_ang": 1.648, "bond_order": 0.73, "charge": -0.87, "hydrogen_bonds_accepted": 1, "angle_from_the_leaving_atom": 117}, {"atoms": "Si6–O9", "group": "OH", "length_ang": 1.637, "bond_order": 0.77, "charge": -0.9, "hydrogen_bonds_accepted": 0, "angle_from_the_leaving_atom": 112}, {"atoms": "Si6–O10", "group": "O(P)", "length_ang": 2.113, "bond_order": 0.3, "charge": -0.99, "hydrogen_bonds_accepted": 0, "angle_from_the_leaving_atom": 86}]}, {"point": "intermediate 1", "what": "an adduct", "molecules": "SiH₅PSO₁₁²⁻ + 2 H₃O⁺ + H₂O", "free_energy_at_25_C_kJ_per_mol": {"ωB97M-V": 12.4, "PBE0-D3(BJ)": -2.2, "r²SCAN-D4": -3.8, "LC-ωPBE-D3(BJ)": 2.2, "ωB97M-V in C-PCM": 18.5}, "energy_without_thermal_terms_by_ωB97M-V_kJ_per_mol": -62.4, "centre": "Si6", "centre's_charge": 1.9, "centre's_neighbours": [{"atoms": "Si6–O5", "group": "O(S), which leaves", "length_ang": 1.85, "bond_order": 0.46, "charge": -0.95, "hydrogen_bonds_accepted": 0}, {"atoms": "Si6–O7", "group": "OH", "length_ang": 1.687, "bond_order": 0.66, "charge": -0.84, "hydrogen_bonds_accepted": 1, "angle_from_the_leaving_atom": 88}, {"atoms": "Si6–O8", "group": "OH", "length_ang": 1.755, "bond_order": 0.55, "charge": -0.83, "hydrogen_bonds_accepted": 1, "angle_from_the_leaving_atom": 179}, {"atoms": "Si6–O9", "group": "OH", "length_ang": 1.653, "bond_order": 0.74, "charge": -0.91, "hydrogen_bonds_accepted": 0, "angle_from_the_leaving_atom": 87}, {"atoms": "Si6–O10", "group": "O(P)", "length_ang": 1.675, "bond_order": 0.61, "charge": -0.97, "hydrogen_bonds_accepted": 0, "angle_from_the_leaving_atom": 90}]}, {"point": "saddle 2", "what": "Between the two ends of its descents, Si6–O5 breaks and H22 moves from O17 to O1.", "unstable_mode_per_cm": "612i", "that_mode_mostly_changes": ["O17–H22", "O1–H22"], "free_energy_at_25_C_kJ_per_mol": {"ωB97M-V": 6.0, "PBE0-D3(BJ)": -8.0, "r²SCAN-D4": -10.6, "LC-ωPBE-D3(BJ)": -3.2, "ωB97M-V in C-PCM": 6.1}, "energy_without_thermal_terms_by_ωB97M-V_kJ_per_mol": -60.9, "note": "By ωB97M-V, with the thermal terms, it lies under a neighbouring minimum, and so is no barrier from that side.", "centre": "Si6", "centre's_charge": 1.9, "centre's_neighbours": [{"atoms": "Si6–O5", "group": "O(S), which leaves", "length_ang": 1.922, "bond_order": 0.4, "charge": -0.94, "hydrogen_bonds_accepted": 0}, {"atoms": "Si6–O7", "group": "OH", "length_ang": 1.67, "bond_order": 0.69, "charge": -0.86, "hydrogen_bonds_accepted": 1, "angle_from_the_leaving_atom": 87}, {"atoms": "Si6–O8", "group": "OH", "length_ang": 1.741, "bond_order": 0.56, "charge": -0.84, "hydrogen_bonds_accepted": 1, "angle_from_the_leaving_atom": 178}, {"atoms": "Si6–O9", "group": "OH", "length_ang": 1.648, "bond_order": 0.75, "charge": -0.91, "hydrogen_bonds_accepted": 0, "angle_from_the_leaving_atom": 85}, {"atoms": "Si6–O10", "group": "O(P)", "length_ang": 1.675, "bond_order": 0.61, "charge": -0.97, "hydrogen_bonds_accepted": 0, "angle_from_the_leaving_atom": 88}], "other_changing_bonds": [{"atoms": "O1–H22", "length_ang": 1.176, "bond_order": 0.46}, {"atoms": "O17–H22", "length_ang": 1.246, "bond_order": 0.38}]}, {"point": "the products' complex", "molecules": "SiH₅PO₇ + HSO₄⁻ + H₃O⁺ + 2 H₂O", "free_energy_at_25_C_kJ_per_mol": {"ωB97M-V": -29.5, "PBE0-D3(BJ)": -42.5, "r²SCAN-D4": -41.2, "LC-ωPBE-D3(BJ)": -33.8, "ωB97M-V in C-PCM": -24.9}, "energy_without_thermal_terms_by_ωB97M-V_kJ_per_mol": -104.4, "centre": "Si6", "centre's_charge": 1.97, "centre's_neighbours": [{"atoms": "Si6–O5", "group": "O(S), which leaves", "length_ang": 3.303, "bond_order": 0, "charge": -0.98, "hydrogen_bonds_accepted": 2}, {"atoms": "Si6–O7", "group": "OH", "length_ang": 1.632, "bond_order": 0.75, "charge": -0.89, "hydrogen_bonds_accepted": 1}, {"atoms": "Si6–O8", "group": "OH", "length_ang": 1.627, "bond_order": 0.75, "charge": -0.88, "hydrogen_bonds_accepted": 1}, {"atoms": "Si6–O9", "group": "OH", "length_ang": 1.62, "bond_order": 0.79, "charge": -0.91, "hydrogen_bonds_accepted": 0}, {"atoms": "Si6–O10", "group": "O(P)", "length_ang": 1.645, "bond_order": 0.66, "charge": -0.97, "hydrogen_bonds_accepted": 0}]}], "barrier": {"at_25_C_kJ_per_mol": {"ωB97M-V": 36.5, "PBE0-D3(BJ)": 43.1, "r²SCAN-D4": 41.1, "LC-ωPBE-D3(BJ)": 37.0, "ωB97M-V in C-PCM": 36.9}, "range_over_the_methods_kJ_per_mol": 6.6, "that_range_as_percent_of_ωB97M-V's_barrier": 18, "by_ωB97M-V_it_runs": "from the reactants' complex to saddle 1", "its_parts_by_ωB97M-V_kJ_per_mol": {"energy_in_a_vacuum": -1.7, "the_continuum": 36.7, "zero_point_energy": 0.1, "thermal_enthalpy": -2.1, "minus_T_times_entropy": 3.6}, "the_same_rise_by_the_structures'_B3LYP-D4_kJ_per_mol": 49.4}, "rates": [{"celsius": 25, "barrier_by_ωB97M-V_kJ_per_mol": 36.5, "log10_of_the_rate_per_second_with_1_mol_per_L_of_etchant": {"ωB97M-V": 6.4, "PBE0-D3(BJ)": 5.2, "r²SCAN-D4": 5.6, "LC-ωPBE-D3(BJ)": 6.3, "ωB97M-V in C-PCM": 6.3}, "log10_of_the_dilute_rate_constant_from_the_separate_reactants_by_ωB97M-V_L_per_mol_s": "so high that the reactants' meeting would limit it"}, {"celsius": 80, "barrier_by_ωB97M-V_kJ_per_mol": 37.1, "log10_of_the_rate_per_second_with_1_mol_per_L_of_etchant": {"ωB97M-V": 7.4, "PBE0-D3(BJ)": 6.4, "r²SCAN-D4": 6.7, "LC-ωPBE-D3(BJ)": 7.3, "ωB97M-V in C-PCM": 7.3}}, {"celsius": 160, "barrier_by_ωB97M-V_kJ_per_mol": 44.6, "log10_of_the_rate_per_second_with_1_mol_per_L_of_etchant": {"ωB97M-V": 7.6, "PBE0-D3(BJ)": 7.6, "r²SCAN-D4": 7.8, "LC-ωPBE-D3(BJ)": 8.0, "ωB97M-V in C-PCM": 6.9}}], "another_path": {"mechanism": "associative: the centre takes a new group, and the bond breaks afterwards", "points": ["the reactants' complex", {"point": "saddle 3", "what": "Between the two ends of its descents, Si6–O10 forms, H22 moves from O17 to O7 and H27 moves from O14 to O15.", "unstable_mode_per_cm": "129i", "that_mode_mostly_changes": ["Si6–O10"], "free_energy_at_25_C_kJ_per_mol": {"ωB97M-V": 14.7, "PBE0-D3(BJ)": 9.3, "r²SCAN-D4": 6.3, "LC-ωPBE-D3(BJ)": 12.2, "ωB97M-V in C-PCM": 23.1}, "energy_without_thermal_terms_by_ωB97M-V_kJ_per_mol": -61.6, "centre": "Si6", "centre's_charge": 1.9, "centre's_neighbours": [{"atoms": "Si6–O5", "group": "O(S), which leaves", "length_ang": 1.677, "bond_order": 0.62, "charge": -0.96, "hydrogen_bonds_accepted": 0}, {"atoms": "Si6–O7", "group": "OH", "length_ang": 1.702, "bond_order": 0.61, "charge": -0.85, "hydrogen_bonds_accepted": 1, "angle_from_the_leaving_atom": 99}, {"atoms": "Si6–O8", "group": "OH", "length_ang": 1.645, "bond_order": 0.74, "charge": -0.88, "hydrogen_bonds_accepted": 1, "angle_from_the_leaving_atom": 110}, {"atoms": "Si6–O9", "group": "OH", "length_ang": 1.632, "bond_order": 0.79, "charge": -0.89, "hydrogen_bonds_accepted": 0, "angle_from_the_leaving_atom": 119}, {"atoms": "Si6–O10", "group": "O(P)", "length_ang": 2.18, "bond_order": 0.27, "charge": -1.0, "hydrogen_bonds_accepted": 0, "angle_from_the_leaving_atom": 83}], "other_changing_bonds": [{"atoms": "O7–H22", "length_ang": 1.474, "bond_order": 0.21}, {"atoms": "O14–H27", "length_ang": 1.054, "bond_order": 0.6}, {"atoms": "O15–H27", "length_ang": 1.459, "bond_order": 0.23}, {"atoms": "O17–H22", "length_ang": 1.051, "bond_order": 0.61}]}, {"point": "intermediate 2", "what": "an adduct", "molecules": "SiH₆PSO₁₁⁻ + H₃O⁺ + 2 H₂O", "free_energy_at_25_C_kJ_per_mol": {"ωB97M-V": -15.1, "PBE0-D3(BJ)": -22.1, "r²SCAN-D4": -22.5, "LC-ωPBE-D3(BJ)": -20.6, "ωB97M-V in C-PCM": -10.6}, "energy_without_thermal_terms_by_ωB97M-V_kJ_per_mol": -90.7, "centre": "Si6", "centre's_charge": 1.89, "centre's_neighbours": [{"atoms": "Si6–O5", "group": "O(S), which leaves", "length_ang": 1.777, "bond_order": 0.53, "charge": -0.95, "hydrogen_bonds_accepted": 0}, {"atoms": "Si6–O7", "group": "OH", "length_ang": 1.662, "bond_order": 0.7, "charge": -0.86, "hydrogen_bonds_accepted": 1, "angle_from_the_leaving_atom": 88}, {"atoms": "Si6–O8", "group": "OH", "length_ang": 1.636, "bond_order": 0.79, "charge": -0.91, "hydrogen_bonds_accepted": 0, "angle_from_the_leaving_atom": 97}, {"atoms": "Si6–O9", "group": "OH₂", "length_ang": 1.891, "bond_order": 0.4, "charge": -0.7, "hydrogen_bonds_accepted": 0, "angle_from_the_leaving_atom": 177}, {"atoms": "Si6–O14", "group": "O(P)", "length_ang": 1.682, "bond_order": 0.61, "charge": -0.97, "hydrogen_bonds_accepted": 0, "angle_from_the_leaving_atom": 93}], "imaginary_modes_counted_as_real_per_cm": ["3i"]}, {"point": "saddle 4", "what": "Between the two ends of its descents, H22 moves from O7 to O17.", "unstable_mode_per_cm": "353i", "that_mode_mostly_changes": ["O7–H22", "O17–H22"], "free_energy_at_25_C_kJ_per_mol": {"ωB97M-V": 3.9, "PBE0-D3(BJ)": -3.6, "r²SCAN-D4": -7.2, "LC-ωPBE-D3(BJ)": -3.1, "ωB97M-V in C-PCM": 5.9}, "energy_without_thermal_terms_by_ωB97M-V_kJ_per_mol": -63.9, "note": "By ωB97M-V, with the thermal terms, it lies under a neighbouring minimum, and so is no barrier from that side.", "centre": "Si6", "centre's_charge": 1.88, "centre's_neighbours": [{"atoms": "Si6–O5", "group": "O(S), which leaves", "length_ang": 1.7, "bond_order": 0.59, "charge": -0.96, "hydrogen_bonds_accepted": 0}, {"atoms": "Si6–O7", "group": "OH", "length_ang": 1.763, "bond_order": 0.52, "charge": -0.8, "hydrogen_bonds_accepted": 1, "angle_from_the_leaving_atom": 89}, {"atoms": "Si6–O8", "group": "OH", "length_ang": 1.648, "bond_order": 0.75, "charge": -0.91, "hydrogen_bonds_accepted": 0, "angle_from_the_leaving_atom": 121}, {"atoms": "Si6–O9", "group": "OH", "length_ang": 1.651, "bond_order": 0.75, "charge": -0.91, "hydrogen_bonds_accepted": 0, "angle_from_the_leaving_atom": 114}, {"atoms": "Si6–O10", "group": "O(P)", "length_ang": 1.89, "bond_order": 0.42, "charge": -0.96, "hydrogen_bonds_accepted": 0, "angle_from_the_leaving_atom": 88}], "other_changing_bonds": [{"atoms": "O7–H22", "length_ang": 1.259, "bond_order": 0.37}, {"atoms": "O17–H22", "length_ang": 1.158, "bond_order": 0.47}]}, "intermediate 1", "saddle 2", "the products' complex"], "barrier_at_25_C_kJ_per_mol": {"ωB97M-V": 38.2, "PBE0-D3(BJ)": 47.1, "r²SCAN-D4": 43.4, "LC-ωPBE-D3(BJ)": 39.5, "ωB97M-V in C-PCM": 41.5}}, "net_reaction": {"about": "That bond's reaction with the neutral reagent, between separate molecules in the continuum with no explicit water, each at 1 mol/L but for water, which is pure. Against eight measured equilibria, ωB97M-V's net reactions are 28 kJ/mol (109%) too favourable for the four in which HF replaces a borate's OH, and 6 (47%) off on average for the rest.", "smiles": "O=P(O)(O)O + O=S(=O)(O)O[Si](O)(O)O >> O=P(O)(O)O[Si](O)(O)O + O=S(=O)(O)O", "free_energy_at_25_C_kJ_per_mol": {"ωB97M-V": -7.0, "PBE0-D3(BJ)": -7.3, "r²SCAN-D4": -6.7, "LC-ωPBE-D3(BJ)": -7.4, "CCSD(T)": -7.3, "ωB97M-V in C-PCM": -8.7}, "energy_without_thermal_terms_by_ωB97M-V_kJ_per_mol": -8.0}, "other_saddles_or_held_points": {"about": "These are the structures' own B3LYP-D4 energies, with no thermal terms, above the reactants' complex. None is on the paths above.", "list": [{"between": ["the products' complex", "intermediate 2"], "is_a_saddle": true, "energy_kJ_per_mol": 47.8, "changing_bonds_ang": ["O–Si 1.99", "O–H 1.31", "O–H 1.12"]}]}, "starts_in_the_search": 7056, "series": ["Si(OH)₃ bound to a glass's dopant through O, in which what changes is the group that leaves", "Si(OH)₃–OSO₂OH with each etchant"], "structures_ang": {"the separate cluster": ["O 1.312 2.510 -1.358", "S 0.370 1.463 -1.152", "O -0.122 0.714 -2.268", "O -0.828 2.095 -0.358", "O 0.981 0.462 -0.113", "Si 0.271 -0.920 0.569", "O -1.264 -0.393 0.701", "O 0.488 -2.220 -0.358", "O 1.059 -1.242 1.934", "H -1.404 1.381 0.020", "H -2.007 -0.964 0.951", "H 0.078 -2.279 -1.235", "H 1.067 -0.608 2.668"], "the reactants' complex": ["O 0.496 -2.673 1.339", "S -0.051 -1.514 2.026", "O 0.597 -0.261 1.606", "O -0.167 -1.652 3.457", "O -1.565 -1.388 1.515", "Si -2.307 -0.575 0.271", "O -1.519 -0.722 -1.130", "O -3.749 -1.310 0.240", "O -2.390 1.031 0.606", "O 3.058 0.989 -2.462", "P 1.931 0.212 -1.684", "O 2.008 -1.178 -2.365", "O 0.575 0.851 -1.762", "O 2.444 0.120 -0.205", "O 0.335 -2.847 -1.467", "O 0.844 2.449 2.051", "O -0.390 2.615 -0.150", "H 1.736 -0.064 0.484", "H -0.773 -0.111 -1.376", "H -4.437 -0.999 -0.368", "H -2.815 1.341 1.422", "H 3.181 1.919 -2.200", "H 1.338 -1.897 -2.003", "H 0.074 1.990 -0.809", "H -0.486 -2.316 -1.528", "H 0.489 -2.900 -0.498", "H 0.802 1.471 2.133", "H 1.789 2.669 2.029", "H 0.180 2.624 0.722", "H -1.227 2.127 0.107"], "saddle 1": ["O -0.657 -0.601 2.832", "S -0.368 -1.101 1.497", "O 1.066 -1.272 1.236", "O -1.138 -2.291 1.154", "O -0.839 0.073 0.551", "Si -0.691 0.409 -1.103", "O -1.992 -0.520 -1.686", "O 0.427 -0.464 -1.943", "O -1.332 1.867 -1.480", "O 1.014 1.542 -0.580", "P 1.768 2.099 0.589", "O 2.404 0.964 1.461", "O 2.952 3.030 0.130", "O 0.968 3.062 1.493", "O -0.569 2.131 3.253", "O 0.351 -3.154 -2.589", "O -1.824 -3.027 -1.304", "H 1.070 -3.625 -2.139", "H -2.877 -0.167 -1.510", "H 1.340 -0.168 -1.807", "H -0.790 2.636 -1.251", "H -2.007 -2.038 -1.541", "H 1.960 0.062 1.386", "H 3.541 2.652 -0.547", "H -0.635 1.154 3.141", "H -1.472 2.467 3.134", "H 0.319 2.661 2.211", "H 0.520 -2.195 -2.430", "H -0.942 -3.230 -1.818", "H -1.567 -2.957 -0.342"], "intermediate 1": ["O -3.348 -0.142 1.325", "S -2.421 -0.232 0.173", "O -3.100 0.111 -1.073", "O -1.788 -1.559 0.130", "O -1.341 0.828 0.417", "Si 0.477 0.894 0.755", "O 0.183 -0.045 2.126", "O 2.197 0.983 1.088", "O 0.335 2.540 0.776", "O 0.770 0.126 -0.704", "P 1.161 -1.061 -1.627", "O 0.357 -2.306 -1.114", "O 2.623 -1.355 -1.654", "O 0.674 -0.682 -3.057", "O -1.823 -0.336 -3.462", "O 4.056 0.235 -0.325", "O -1.964 -0.056 3.445", "H 3.265 0.623 0.308", "H 0.977 -0.296 2.624", "H 2.465 1.610 1.777", "H -0.566 2.875 0.654", "H -2.086 0.781 3.931", "H -0.519 -2.070 -0.672", "H 3.559 -0.438 -0.935", "H -2.304 -0.189 -2.613", "H -2.215 -1.138 -3.844", "H -0.339 -0.551 -3.198", "H 4.384 0.960 -0.888", "H -1.030 -0.034 2.984", "H -2.636 -0.076 2.655"], "saddle 2": ["O -3.372 0.319 1.247", "S -2.417 0.045 0.095", "O -3.120 0.317 -1.146", "O -1.916 -1.325 0.204", "O -1.288 1.032 0.259", "Si 0.591 1.029 0.665", "O 0.183 0.213 2.064", "O 2.296 1.078 1.016", "O 0.490 2.668 0.523", "O 0.835 0.126 -0.724", "P 1.160 -1.224 -1.428", "O 0.341 -2.331 -0.673", "O 2.608 -1.574 -1.433", "O 0.643 -1.088 -2.889", "O -1.811 -0.621 -3.416", "O 4.130 0.058 -0.277", "O -2.137 0.380 3.326", "H 3.374 0.561 0.293", "H 0.945 -0.044 2.607", "H 2.584 1.747 1.654", "H -0.396 3.018 0.349", "H -2.825 0.332 2.289", "H -0.558 -2.025 -0.355", "H 3.589 -0.647 -0.813", "H -2.322 -0.288 -2.643", "H -2.258 -1.440 -3.682", "H -0.358 -0.904 -3.051", "H 4.507 0.692 -0.914", "H -1.197 0.308 2.986", "H -2.301 -0.413 3.865"], "the products' complex": ["O -3.060 1.271 1.974", "S -3.609 0.787 0.557", "O -4.864 1.485 0.410", "O -3.723 -0.668 0.614", "O -2.579 1.205 -0.420", "Si 0.460 1.002 0.859", "O -0.526 0.328 1.973", "O 1.993 1.216 1.360", "O -0.156 2.422 0.381", "O 0.646 -0.050 -0.392", "P 0.084 -0.957 -1.540", "O -0.276 -2.327 -0.888", "O 1.075 -1.144 -2.631", "O -1.207 -0.268 -2.090", "O 4.085 0.756 -0.407", "O 3.550 -0.731 -2.343", "O -1.510 -2.100 1.376", "H 3.985 -1.587 -2.180", "H -0.716 -0.646 1.932", "H 2.205 1.806 2.100", "H -1.080 2.382 0.058", "H -2.124 0.948 2.107", "H -0.781 -2.302 -0.004", "H 2.533 -0.905 -2.446", "H 3.352 0.924 0.230", "H 4.360 1.631 -0.726", "H -1.800 0.227 -1.444", "H 3.737 -0.101 -1.513", "H -1.653 -2.882 1.932", "H -2.398 -1.725 1.165"], "saddle 3": ["O -0.450 -2.101 1.860", "S -1.439 -1.104 1.474", "O -2.640 -1.639 0.868", "O -1.720 -0.137 2.548", "O -0.671 -0.253 0.379", "Si -1.114 0.749 -0.891", "O -1.849 -0.399 -1.909", "O 0.175 0.986 -1.886", "O -2.409 1.723 -0.702", "O -0.132 2.279 0.312", "P 0.816 2.158 1.466", "O 1.366 3.604 1.767", "O 0.124 1.692 2.791", "O 2.070 1.289 1.202", "O 2.097 -1.207 0.944", "O 1.672 -1.425 -1.830", "O -0.576 -2.544 -2.270", "H 2.404 -1.581 -2.448", "H -2.788 -0.576 -1.743", "H 0.789 1.676 -1.593", "H -2.276 2.482 -0.114", "H -1.167 -1.687 -2.127", "H 2.048 3.670 2.459", "H -0.601 0.991 2.722", "H 1.276 -1.595 1.316", "H 2.025 -1.361 -0.026", "H 2.021 0.240 1.113", "H 1.356 -0.508 -1.996", "H 0.396 -2.231 -2.112", "H -0.803 -3.189 -1.575"], "intermediate 2": ["O 0.013 -3.692 0.258", "S 0.996 -2.617 0.383", "O 1.722 -2.400 -0.883", "O 1.899 -2.781 1.517", "O 0.214 -1.306 0.682", "Si -1.198 -0.537 -0.076", "O -1.429 0.296 1.343", "O -1.963 -1.916 -0.512", "O -2.689 0.367 -0.808", "O 0.938 2.016 -2.545", "P 1.108 1.012 -1.338", "O 2.159 -0.039 -1.814", "O 1.487 1.797 -0.137", "O -0.256 0.266 -1.214", "O 2.306 -0.594 3.149", "O -2.177 2.670 -1.838", "O 0.833 1.271 2.288", "H -2.186 0.901 1.380", "H 2.072 -0.854 4.054", "H -1.493 -2.746 -0.286", "H -2.516 1.274 -1.252", "H 0.804 1.608 -3.420", "H 2.035 -0.979 -1.447", "H 2.167 -1.400 2.595", "H 1.183 1.518 1.363", "H -0.077 0.891 2.097", "H -1.317 2.660 -2.294", "H -2.816 2.978 -2.500", "H 1.428 0.495 2.657", "H -3.248 -0.161 -1.404"], "saddle 4": ["O 0.368 -1.859 2.053", "S 1.041 -1.871 0.758", "O 2.447 -1.430 0.851", "O 0.897 -3.101 0.013", "O 0.304 -0.715 -0.025", "Si 0.427 -0.055 -1.587", "O -0.553 -1.382 -2.208", "O 1.680 -0.451 -2.582", "O -0.736 1.060 -1.945", "O 1.504 1.319 -0.861", "P 1.748 1.941 0.498", "O 0.440 2.301 1.240", "O 2.677 1.068 1.379", "O 2.558 3.273 0.360", "O -1.004 0.511 2.324", "O -3.114 -0.132 0.628", "O -2.498 -2.075 -0.952", "H -3.290 0.657 0.091", "H -0.738 -1.378 -3.159", "H 2.460 0.118 -2.511", "H -0.523 1.978 -1.725", "H -1.567 -1.756 -1.562", "H -0.134 1.558 1.679", "H 2.653 0.062 1.196", "H -0.517 -0.348 2.363", "H -1.244 0.733 3.238", "H 2.100 4.019 -0.068", "H -2.380 0.127 1.234", "H -2.271 -2.856 -0.419", "H -2.733 -1.320 -0.300"]}, "run_times": ["search by a learned potential (OrbMol-v2) plus a model of solvation (30 atoms): 768 s on 32 vCPUs (Intel Xeon).", "convergence of saddles, with the descents to their ends, by B3LYP-D4 in C-PCM water, in PySCF, 5 runs (30 atoms): 1,066 to 1,834 s each on 16 vCPUs (AMD EPYC, Intel Xeon).", "relaxation of the lowest candidates by B3LYP-D4 in C-PCM water, in PySCF, 7 runs (30 atoms): 60 to 832 s each on 16 vCPUs (AMD EPYC, Intel Xeon).", "vibrations by B3LYP-D4 in C-PCM water, in PySCF, 9 runs (30 atoms): 947 to 1,541 s each on 32 vCPUs (AMD EPYC, Intel Xeon).", "def2-TZVPD single points in PySCF, in four functionals in SMD water, and in ωB97M-V also in C-PCM and a vacuum, 11 runs (30 atoms): 1,027 to 1,516 s each on 8 vCPUs (AMD EPYC, Intel Xeon).", "search by a learned potential (OrbMol-v2) plus a model of solvation, 4 runs (13 to 17 atoms): 52 to 428 s each on 16 vCPUs (AMD EPYC, Intel Xeon).", "relaxation of the lowest candidates by B3LYP-D4 in C-PCM water, in PySCF, 5 runs (7 to 17 atoms): 51 to 276 s each on 4 vCPUs (AMD EPYC, Intel Xeon).", "vibrations by B3LYP-D4 in C-PCM water, in PySCF, 4 runs (13 to 17 atoms): 125 to 213 s each on 16 vCPUs (AMD EPYC).", "def2-TZVPD single points in PySCF, in four functionals in SMD water, and in ωB97M-V also in C-PCM and a vacuum, 6 runs (7 to 17 atoms): 83 to 293 s each on 4 vCPUs (AMD EPYC, Intel Xeon).", "search by a learned potential (OrbMol-v2) plus a model of solvation, 2 runs (7 to 8 atoms): 141 to 161 s each on 4 vCPUs (AMD EPYC).", "vibrations by B3LYP-D4 in C-PCM water, in PySCF, 2 runs (7 to 8 atoms): 79 to 86 s each on 4 vCPUs (AMD EPYC).", "relaxation of the lowest candidates by B3LYP-D4 in C-PCM water, in PySCF (14 atoms): 173 s on 8 vCPUs (Intel Xeon)."]}